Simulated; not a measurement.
{"formula": "Sn2VF8", "space_group": "C2/m", "property": "Mössbauer parameters", "of": {"nucleus": "119Sn"}, "method": {"name": "r²SCAN+rVV10", "program": "dft", "known_error": "In our tests its isomer shifts missed 27 measured ones by 0.12 mm/s on average, and its splittings were typically a quarter off, and too large for tin(II)."}, "notes": ["The parameters are for atoms at rest. Velocities are for the γ ray of 23.87 keV. They are calculated without the U, on the structure and in the magnetic order that r²SCAN+U+rVV10 gave. The splitting has the sign of eQVzz, for the excited level's tabulated quadrupole moment Q of −132 mb (Stone, IAEA, INDC(NDS)-0833, 2021).", "The hyperfine field rests on the calculated magnetic order, leaves out its orbital and dipolar parts, and isn't given as a value. At Sb in Pd₂MnSb it was 15% too large (Phys. Rev. C 13, OSTI 7362589).", "The isomer shift is against CaSnO₃ or SnO₂, from the density at the nucleus by a straight line that is fitted to the measured shifts of 27 sites. How well it ranks similar crystals hasn't been tested.", "Spin–orbit coupling is left out, which can move the gradients at and beside Sn. In our tests it moved some heavy elements' by next to nothing, and Bi's in Bi₂Se₃ by over half.", "The gradients are those of the magnetic state, whose order, uneven filling of the orbitals or slight distortion can give a site a gradient or an asymmetry that the structure's symmetry forbids.", "The remaining notes are on the crystal's structure and ground state.", "In our tests on five chlorides and bromides, the gap in r²SCAN with a U was up to 1.5 eV too narrow. We have tested no fluoride, whose gap may be several eV too narrow.", "r²SCAN+U+rVV10 can choose the wrong magnetic order, or give one to a crystal that really has none.", "A U can give moments to a compound with one d electron that really has none, as it does the metal SrVO₃, and VO₂, whose ions really pair."], "caution": "The crystal's structure or ground state is in some doubt; see the notes after the results.", "structure": {"cell": {"a": 10.962, "b": 7.099, "c": 4.525, "beta": 110.1}, "sites": [["Sn", "4i", 0.3556, 0, 0.6488], ["V", "2a", 0, 0, 0], ["F", "4i", 0.1384, 0, 0.8814], ["F", "4i", 0.432, 0, 0.1844], ["F", "8j", 0.0824, 0.1904, 0.2946]], "relaxed_in": "r²SCAN+U+rVV10 (U = 1 eV on V)", "starting_structure": "a calculated one from the Alexandria database"}, "values": {"sites": {"Sn": {"isomer_shift_mm_per_s": 4.03, "quadrupole_splitting_mm_per_s": 1.26, "Vzz_1e21_V_per_m2": -14.8, "asymmetry": 0.39, "Vzz_axis": "at 17° to its shortest bond (to F)", "contact_hyperfine_field_T": null}}}, "ground_state": {"method": "r²SCAN+U+rVV10", "program": "dft", "energy_above_hull_meV_per_atom": 101, "magnetic_order": "ferromagnetic", "kind_of_order_is_decided_in_this_method": false}, "notes_on_the_results": {"notes": ["At Sn the calculation gives a contact hyperfine field of −3.8 T, counted as positive along the crystal's net spin moment.", "By Löwdin's projections, Sn's valence shell holds 1.83 s and 1.00 p electrons, of which the p orbital along the axis of Vzz holds 0.43 electrons, and the two across it 0.28 each on average. These counts move charge from anions to cations, so they compare only between sites with like neighbours, and to about 0.03 electron. In our tests an imbalance of under 0.2 electron followed the gradient poorly. In a few test crystals an s electron was worth about +3.6 mm/s of shift, and a p electron −0.4.", "The remaining notes are on the crystal's structure and ground state.", "The crystal's relaxation moved far from the starting structure.", "The magnetic order is undecided, since the lowest states are too close to rank with confidence.", "The gap depends on the order: in r²SCAN+U+rVV10 and on the same k-points, another state, with opposed spins and no net moment, has a gap that is 0.09 eV wider.", "The electrons with a U may settle in several states, and this is the lowest that a search found in this cell."]}, "run_times": {"this_property": ["r²SCAN+rVV10 single point (11 atoms, 60 k-points, spin-polarised): 26 s on 4 vCPUs (AMD EPYC).", "r²SCAN+rVV10 single point, 2 runs (11 atoms, 252 k-points, spin-polarised): 20 to 30 s each on 16 vCPUs.", "r²SCAN+rVV10 single point with electric field gradients (11 atoms, 252 k-points, spin-polarised): 21 s on 16 vCPUs (AMD EPYC).", "Together these used 21 vCPU-minutes."]}}